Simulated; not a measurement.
{"formula": "Rb3Pr2NdO6", "space_group": "C2/m", "property": "band gap", "method": {"name": "HSE06, without phonons or spin–orbit coupling", "program": "our DFT code", "known_error": "In our tests on crystals other than halides to which it gave 4 to 6 eV, HSE06 missed 14 measured band gaps by 0.4 eV on average, nearly always too narrow, and 28 edges of absorption by as much, either way."}, "notes": ["Real 4f levels can lie within the gap, and absorb light below it.", "Coordinates of k are in the reciprocal axes of the conventional cell.", "The remaining notes are on the crystal's structure and ground state.", "Pr and Nd are calculated as trivalent, with their 4f electrons held in the core, so those moments and levels are left out. Their PAW files are pslibrary's, regenerated with an added f projector that was set by agreement with VASP.", "Pr's filled 4f level can really lie above the anions' bands, and narrow the gap greatly. Pr₂O₃'s measured optical gap is 3.9 eV (quoted by Boust et al., arXiv:2110.00400), while in our test HSE06 gave 5.3 with Pr's 4f shell frozen."], "structure": {"cell": {"a": 6.36, "b": 11.016, "c": 6.902, "beta": 107.89}, "sites": [["Rb", "2a", 0, 0, 0], ["Rb", "4g", 0, 0.3336, 0], ["Pr", "4h", 0, 0.1667, 0.5], ["Nd", "2d", 0, 0.5, 0.5], ["O", "4i", 0.2303, 0, 0.6835], ["O", "8j", 0.2266, 0.3346, 0.6835]], "relaxed_in": "r²SCAN", "starting_structure": "a calculated one from the Alexandria database"}, "values": {"band_gap_eV": 4.81, "gap_type": "indirect", "valence_top_at": "Γ", "conduction_bottom_at": "zone-boundary point k = (0, 1, 0)", "least_direct_gap_eV": 4.84, "least_direct_gap_at": "zone-boundary point k = (0.5, 0.5, −0.5)"}, "ground_state": {"method": "r²SCAN", "program": "our DFT code", "energy_above_hull_meV_per_atom": 0, "band_gap_eV": 3.82, "magnetic_order_without_4f_moments": "none"}, "run_times": {"this_property": ["Our DFT code, HSE06 single point with band energies (12 atoms, 3×3×3 k-mesh, bands at 6 k-points): 72 s on 16 vCPUs (Intel Xeon)."]}}